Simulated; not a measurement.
{"formula": "CuHg2AlTe4", "space_group": "Pmn2_1", "property": "point defect", "of": {"defect": "Cu on Al's site"}, "method": {"name": "r²SCAN+rVV10 supercell at one k-point, searched from several starting structures in PBEsol, corrected for its size, and set against HSE06's band edges", "program": "VASP 6.6.1, with our DFT code for the band edges and the permittivity, and pydefect 0.10.1 for the correction"}, "notes": ["The remaining notes are on the crystal's structure and ground state.", "The ground state's two gaps alone don't show whether spin–orbit coupling has inverted the bands.", "r²SCAN+rVV10 puts Cu's and Ag's filled d levels too high, so such a compound's gap is typically 0.6 to 1.1 eV too narrow, and can close.", "With spin–orbit coupling a gap in r²SCAN+rVV10 is usually too narrow, unless the bands are inverted, so it needn't be nearer the real one than the gap without."], "caution": "Some of these results are doubtful; see the notes after them.", "structure": {"cell": {"a": 8.758, "b": 7.67, "c": 7.291}, "sites": [["Cu", "2a", 0, 0.1577, 0], ["Hg", "4b", 0.2475, 0.3282, 0.4918], ["Al", "2a", 0, 0.8324, 0.4999], ["Te", "2a", 0, 0.1446, 0.6475], ["Te", "2a", 0, 0.8524, 0.1398], ["Te", "4b", 0.244, 0.3191, 0.1053]], "relaxed_in": "r²SCAN+rVV10", "starting_structure": "a calculated one from the Alexandria database"}, "values": {"host_band_gap_eV": 1.01, "stable_charges": [0, -1, -2], "transition_levels": [{"charges": "0/-1", "above_valence_band_eV": 0.1, "below_conduction_band_eV": 0.92, "kind": "probably a shallow acceptor"}, {"charges": "-1/-2", "above_valence_band_eV": 0.34, "below_conduction_band_eV": 0.67}], "formation_energy_with_fermi_level_at_valence_band_top_eV": {"0": 0.8, "-1": 0.9, "-2": 1.24}, "formation_energy_with_fermi_level_in_mid_gap_eV": 0.23, "growth_for_these_energies": {"favours_the_defect": "most", "chemical_potentials_from_elements_at_0_K_eV": {"Cu": -0.13, "Al": -1.45}, "in_equilibrium_with": ["the phases into which the crystal would decompose, in its place", "solid CuAlTe₂ from the Materials Project", "solid CuTe from the Materials Project"]}, "opposite_growth": {"chemical_potentials_from_elements_at_0_K_eV": {"Cu": 0.0, "Al": -0.95}, "in_equilibrium_with": ["the phases into which the crystal would decompose, in its place", "elemental Cu", "solid HgTe from the Materials Project", "solid CuAlTe₂ from the Materials Project", "solid HgAl₂Te₄ from the Materials Project"], "adds_to_formation_energy_eV": 0.36}, "unpaired_electrons": {"0": null, "-1": 1, "-2": 0}}, "ground_state": {"method": "r²SCAN+rVV10", "program": "our DFT code", "energy_above_hull_meV_per_atom": 7, "magnetic_order": "none"}, "notes_on_the_results": {"notes": ["Charges from +2 to −4 were calculated, in a supercell of 48 atoms whose images lie 10.6 Å apart. There, at one mean-value k-point, away from Γ, VASP relaxed 21 defect structures with PBEsol, and then, with r²SCAN+rVV10, the best at each charge that the defect held. A relaxation stops, often at its first step in the second functional, once it is predicted to gain under 4 meV more in the first or 8 meV in the second, and that gain is counted. One that runs out of steps may have up to 50 meV left. The size correction (after Kumagai and Oba) uses a static permittivity of 13.6 to 15.5 by axis, from our DFT code's perturbation theory with r²SCAN. That functional gives this crystal a direct gap of only 0.54 eV, so the permittivity is a rough one, from a coarse k-mesh that avoids the points of high symmetry.", "Aligned by the mean electrostatic potential, HSE06's valence-band top lies 0.31 eV below r²SCAN+rVV10's, and its conduction-band bottom 0.18 eV above r²SCAN+rVV10's, whose gap is 0.52 eV with the supercell's settings. These values leave out spin–orbit coupling, which narrows the ground state's gap by 0.19 eV. Unless it is said below, a deep level stays put while those edges move, so its depth changes by that edge's shift.", "At a charge of 0 and −1 the hole has a wide orbital made of the band's own states, so that hole's energy is counted from the valence-band top, and moves with it from r²SCAN to HSE06.", "At a charge of −2, it has 4 Te at 2.55 Å, where Al had 4 Te at 2.63 Å. At a charge of −1, with one unpaired electron and 41% of the atoms' spin on two Cu and three Te, it has 4 Te at 2.55 Å, where Al had 4 Te at 2.63 Å. At a charge of 0, it has 4 Te at 2.55 Å, where Al had 4 Te at 2.63 Å.", "These energies put the crystal 7 meV per atom above its competing phases of other formulas, which is within the functional's error, so it is taken as level with them, which narrows the chemical potentials' range or fixes them.", "The following capture's numbers are only for information, and aren't settled, since a carrier has a wide orbital, which so small a cell confines. At a charge of −1 the defect can capture an electron from the conduction-band bottom, which frees 0.67 eV. The atoms then move, by 1.4 amu^½ Å in mass-weighted distance, and give 0.07 eV to phonons, so the emission peaks at 0.60 eV. Of that relaxation, 0.06 eV is the correction for the cell's size, mostly for the ions' polarisation beyond it. The motion and its forces are only those within the cell. They relax too little within the cell for the phonons' energy to be told from noise, but by a classical estimate the band is 0.14 eV wide at half its height at 300 K. As it came, that energy is 16 meV, for a Huang–Rhys factor of 4.4, which is only for information. The two states' parabolas cross 1.2 eV up, which is the classical barrier to capture without light. Any error in HSE06's gap passes into these energies.", "Where Cu has a partly filled d or f shell, its levels are less sure, since r²SCAN misplaces such a shell. The spin isn't settled, since with two unpaired electrons the charge of 0 lies only about 0.09 eV higher than with none.", "With the Fermi level at the valence-band top, the formation energy is 1.30 eV at a charge of +2 and 0.96 eV at +1. By these runs those charges are never stable, and in a larger cell the defect may not keep them.", "With the Fermi level less than 0.39 eV below the conduction-band bottom its energy is below zero, so it would form until it had pushed the Fermi level back.", "The level (0/−1) is probably shallow, since nearly all of its depth is the correction for the cell's size. Each charge's spin was chosen at a k-point that splits degenerate levels, and in PBEsol unless another came close there, so a higher one may be the true one. Only the nearest neighbours are listed, so longer bonds may be left out."], "on_the_method": {"known_error": "This sort of defect wasn't checked systematically, but donors' levels deeper than 0.1 eV were 0.4 eV from measured ones on average, and anion vacancies' 0.6 eV; formation energies were 0.5 eV off for Schottky and Frenkel pairs, nearly all in halides, and a like calculation of neutral oxygen vacancies was 0.8 eV off."}}, "run_times": {"this_property": ["Our DFT code, r²SCAN single point, 2 runs (16 atoms): 10 s (24 k-points) and 51 s (96 k-points) on 4 vCPUs.", "Our DFT code, r²SCAN single point with band energies, 2 runs (16 atoms): 12 s (54 k-points, bands at 4 k-points) and 19 s (48 k-points, bands at 74 k-points) on 16 vCPUs (Intel Xeon).", "Our DFT code, r²SCAN single point with band energies (16 atoms, 48 k-points, bands at 4 k-points): 52 s on 4 vCPUs (Intel Xeon Platinum 8488C).", "Our DFT code, HSE06 single point with band energies (16 atoms, 36 k-points, bands at 1 k-point): 3.7 min on 32 vCPUs (Intel Xeon).", "Our DFT code, HSE06 single point (16 atoms, 36 k-points): 1.9 min on 32 vCPUs (Intel Xeon).", "Our DFT code, r²SCAN DFPT permittivity and Born charges with their ground state (16 atoms, 3×3×3 k-mesh): 8.8 min on 16 vCPUs (AMD EPYC).", "Our DFT code, r²SCAN DFPT Γ-point phonons with their ground state (16 atoms, 3×3×3 k-mesh): 1.7 h on 16 vCPUs (AMD EPYC).", "pydefect, finite-size charge corrections, 23 runs: 2 to 5 s each on 4 vCPUs (Intel Xeon), summing to 56 s.", "Its runs, timed or not, include those on the perfect crystal, and any on an element, but not those behind its hull of competing phases."]}}